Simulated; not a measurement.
{"formula": "Ba4Pd2Pt", "space_group": "I-42d", "property": "orbital make-up of the electronic states", "method": {"name": "r²SCAN, with Löwdin's projections of the states", "program": "our DFT code", "known_error": "In our tests on 61 crystals, our DFT code and VASP agreed within 0.05 eV on a centre and 1 point on a share nine times in ten, but another choice of orbitals often changes a share by 10 to 60% of itself, and typically moves a centre by 0.1 eV, or by 0.3 for an early metal's d and 0.7 for a metal's p."}, "notes": ["Our DFT code projects the states on free atoms' orbitals, made orthogonal by Löwdin's method, and our own script averages over energy, so counts and shares are approximate.", "A shell's centre is the mean energy of the middle 80% of its filled states, over all its element's atoms, and its marks are the means around their 10% and 90% points. Its count includes its share of the bonds, so a formally empty shell has one too.", "Energies are from the Fermi level, and states are counted down to −12 eV, or −17 for Ba 5p. A shell may have gaps between its marks, so its centre is a mean and needn't be a level. Weight in a distant band can pull a mark far out, and the centre too.", "Densities of states are of both spins, and are converged to about 5%, except beside narrow peaks and in dips. Those at the Fermi level are averaged over about 0.1 eV, so beside a steep edge they take in its tail.", "The rest of the states lies in shells that aren't named, such as most elements' outer s, or in no orbital, as between the atoms. Most metals' empty p shells aren't projected on, so their neighbours' counts and shares take in part of that weight.", "The empty d shell of Ba is projected on for the shares, and not for the counts.", "The d shell of Ba is wide enough to take in part of the neighbours' states, so its weight at the Fermi level can be too high.", "These states are calculated without spin–orbit coupling, which would split Ba 5p and Pt 5d."], "structure": {"cell": {"a": 9.763, "c": 9.756}, "sites": [["Ba", "16e", 0.0608, 0.1889, 0.3105], ["Pd", "8d", 0.3769, 0.25, 0.125], ["Pt", "4a", 0, 0, 0]], "relaxed_in": "r²SCAN", "starting_structure": "a calculated one from the Alexandria database"}, "values": {"filled_shells": {"Ba 5p": {"electrons_per_atom": 6.0, "centre_eV": -14.02, "lower_mark_eV": -14.4, "upper_mark_eV": -13.7}, "Pd 4d": {"electrons_per_atom": 9.7, "centre_eV": -2.62, "lower_mark_eV": -3.0, "upper_mark_eV": -2.4}, "Pt 5d": {"electrons_per_atom": 9.5, "centre_eV": -2.72, "lower_mark_eV": -3.0, "upper_mark_eV": -2.4}}, "states_at_the_fermi_level_per_eV_per_atom": 0.44, "mean_states_per_eV_per_atom_in_ranges_from_the_fermi_level": {"−1.5 to 0 eV": 0.25, "−0.3 to 0 eV": 0.61, "0 to 0.3 eV": 0.6, "0 to 1.5 eV": 0.87}, "shares_at_the_fermi_level_percent": {"Ba 5d": 65, "Pd 4d": 3, "Pt 5d": 2, "the rest": 30}, "states_at_the_fermi_level_per_eV_per_atom_of_its_element": {"Ba 5d": 0.51, "Pd 4d": 0.05, "Pt 5d": 0.059}}, "ground_state": {"method": "r²SCAN", "program": "our DFT code", "energy_above_hull_meV_per_atom": 36, "magnetic_order": "none"}, "notes_on_the_results": {"notes": ["Within 1.5 eV of the Fermi level the density of states, per eV and atom and averaged over about 0.1 eV, is highest (1.57) at +1.40 eV. Unaveraged, it is under 0.002, as in a gap or a very light band, from about −1.07 to −0.57 eV."]}, "run_times": {"this_property": ["Our DFT code, r²SCAN single point with density of states, 2 runs (14 atoms, 5×5×5 k-mesh, 10×10×10 k-mesh for the density of states): 67 to 84 s each on 16 vCPUs (AMD EPYC).", "Of these, the runs added for the analysis of the shells (methods run: r²SCAN) used 18 vCPU-minutes.", "Of these, the runs added for the analysis of the Fermi level (methods run: r²SCAN) used 22 vCPU-minutes.", "A calculation may also rest on runs that weren't added for it."]}}